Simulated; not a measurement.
{"formula": "Sr2CoMnO6", "space_group": "I4/mmm", "property": "orbital make-up of the electronic states", "method": {"name": "r²SCAN+U (U = 2.3 eV on Co and 1.7 eV on Mn), with Löwdin's projections of the states", "program": "our DFT code", "known_error": "In our tests on eleven compounds of Cr to Ni, VASP's U, which acts on other orbitals than our DFT code's, gave the d states 1 to 9 points more of the valence edge, in one made the lowest empty state another band's, and moved the d states' centre up by up to 0.4 eV and the anion's p down by up to 0.6 in the five where those were compared, while another choice of orbitals often changes a share by 10 to 60% of itself."}, "notes": ["Our DFT code projects the states on free atoms' orbitals, made orthogonal by Löwdin's method, and our own script averages over energy, so counts and shares are approximate.", "A shell's centre is the mean energy of the middle 80% of its filled states, over all its element's atoms, and its marks are the means around their 10% and 90% points. Its count includes its share of the bonds, so a formally empty shell has one too.", "What a shell has below the lowest energy that is counted, as in the 2s bands of N, O and F, is left out, so its count can be short.", "Energies are from the Fermi level, and states are counted down to −12 eV. A shell may have gaps between its marks, so its centre is a mean and needn't be a level. Weight in a distant band can pull a mark far out, and the centre too.", "The U lowers the filled states of the shell that it acts on and raises the empty ones, so these figures depend on its size.", "Densities of states are of both spins, and are converged to about 5%, except beside narrow peaks and in dips. Those at the Fermi level are averaged over about 0.1 eV, so beside a steep edge they take in its tail.", "The rest of the states lies in shells that aren't named, such as most elements' outer s, or in no orbital, as between the atoms. Most metals' empty p shells aren't projected on, so their neighbours' counts and shares take in part of that weight.", "The empty d shell of Sr is projected on for the shares, and not for the counts.", "The d shell of Sr is wide enough to take in part of the neighbours' states, so its weight at the Fermi level can be too high.", "The remaining notes are on the crystal's structure and ground state.", "r²SCAN+U can choose the wrong magnetic order, or give one to a crystal that really has none."], "caution": "The crystal's structure or ground state is in some doubt; see the notes after the results.", "values": {"filled_shells": {"Co 3d": {"electrons_per_atom": 6.8, "centre_eV": -4.88, "lower_mark_eV": -6.8, "upper_mark_eV": -1.3}, "Mn 3d": {"electrons_per_atom": 4.8, "centre_eV": -3.71, "lower_mark_eV": -5.3, "upper_mark_eV": -0.9}, "O 2p": {"electrons_per_atom": 5.1, "centre_eV": -2.3, "lower_mark_eV": -5.1, "upper_mark_eV": -0.5}}, "states_at_the_fermi_level_per_eV_per_atom": 0.47, "mean_states_per_eV_per_atom_in_ranges_from_the_fermi_level": {"−1.5 to 0 eV": 0.98, "−0.3 to 0 eV": 0.58, "0 to 0.3 eV": 0.3, "0 to 1.5 eV": 0.14}, "shares_at_the_fermi_level_percent": {"O 2p": 86, "Co 3d": 9, "Sr 4d": 2, "Mn 3d": 1, "the rest": 2}, "states_at_the_fermi_level_per_eV_per_atom_of_its_element": {"Sr 4d": 0.038, "Co 3d": 0.45, "Mn 3d": 0.07, "O 2p": 0.67}}, "structure": {"cell": {"a": 5.494, "c": 7.549}, "sites": [["Sr", "4d", 0, 0.5, 0.25], ["Co", "2a", 0, 0, 0], ["Mn", "2b", 0, 0, 0.5], ["O", "4e", 0, 0, 0.2468], ["O", "8h", 0.2561, 0.2561, 0]], "relaxed_in": "r²SCAN+U (U = 2.3 eV on Co and 1.7 eV on Mn)", "starting_structure": "a calculated one from the Alexandria database"}, "ground_state": {"method": "r²SCAN+U", "program": "our DFT code", "energy_above_hull_meV_per_atom": 63, "magnetic_order": "ferromagnetic"}, "notes_on_the_results": {"notes": ["Within 1.5 eV of the Fermi level the density of states, per eV and atom and averaged over about 0.1 eV, is highest (1.41) at −0.90 eV. It stays above half of that from −1.93 to −0.33 eV, which reaches beyond those 1.5 eV. Unaveraged, it is under 0.002, as in a gap or a very light band, from about +0.43 to +0.98 eV.", "The remaining notes are on the crystal's structure and ground state.", "The electrons with a U may settle in several states, and this is the lowest that a search found in this cell.", "The crystal comes out as a metal with its U, which suits insulators: a U favours moments, and an order of charges or orbitals that would open a gap can be missed."]}, "run_times": {"this_property": ["Our DFT code, r²SCAN+U single point with density of states, 2 runs (10 atoms, 9×9×9 k-mesh, 17×17×17 k-mesh for the density of states, spin-polarised): 40 to 46 s each on 16 vCPUs (AMD EPYC).", "Of these, the runs added for the analysis of the shells (methods run: r²SCAN+U) used 12 vCPU-minutes.", "Of these, the runs added for the analysis of the Fermi level (methods run: r²SCAN+U) used 11 vCPU-minutes.", "A calculation may also rest on runs that weren't added for it."]}}